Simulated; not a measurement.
{"formula": "Ba3TiP3", "space_group": "Cmce", "property": "orbital make-up of the electronic states", "method": {"name": "r²SCAN+rVV10, with Löwdin's projections of the states", "program": "our DFT code", "known_error": "In our tests on 61 crystals, our DFT code and VASP agreed within 0.05 eV on a centre and 1 point on a share nine times in ten, but another choice of orbitals often changes a share by 10 to 60% of itself, and typically moves a centre by 0.1 eV, or by 0.3 for an early metal's d and 0.7 for a metal's p."}, "notes": ["Our DFT code projects the states on free atoms' orbitals, made orthogonal by Löwdin's method, and our own script averages over energy, so counts and shares are approximate.", "A shell's centre is the mean energy of the middle 80% of its filled states, over all its element's atoms, and its marks are the means around their 10% and 90% points. Its count includes its share of the bonds, so a formally empty shell has one too.", "Energies are from the Fermi level, and states are counted down to −17 eV. A shell may have gaps between its marks, so its centre is a mean and needn't be a level. Weight in a distant band can pull a mark far out, and the centre too.", "Densities of states are of both spins, and are converged to about 5%, except beside narrow peaks and in dips. Those at the Fermi level are averaged over about 0.1 eV, so beside a steep edge they take in its tail.", "The rest of the states lies in shells that aren't named, such as most elements' outer s, or in no orbital, as between the atoms. Most metals' empty p shells aren't projected on, so their neighbours' counts and shares take in part of that weight.", "The empty d shell of Ba is projected on for the shares, and not for the counts.", "The d shell of Ba is wide enough to take in part of the neighbours' states, so its weight at the Fermi level can be too high.", "These states are calculated without spin–orbit coupling, which would split Ba 5p."], "caution": "The crystal's structure or ground state is in some doubt; see the notes after the results.", "values": {"filled_shells": {"Ba 5p": {"electrons_per_atom": 6.0, "centre_eV": -14.37, "lower_mark_eV": -14.7, "upper_mark_eV": -13.9}, "Ti 3d": {"electrons_per_atom": 2.9, "centre_eV": -2.66, "lower_mark_eV": null, "upper_mark_eV": -0.7}, "P 3p": {"electrons_per_atom": 4.6, "centre_eV": -2.77, "lower_mark_eV": -3.8, "upper_mark_eV": -1.9}}, "states_at_the_fermi_level_per_eV_per_atom": 0.49, "mean_states_per_eV_per_atom_in_ranges_from_the_fermi_level": {"−1.5 to 0 eV": 0.1, "−0.3 to 0 eV": 0.23, "0 to 0.3 eV": 0.68, "0 to 1.5 eV": 0.99}, "shares_at_the_fermi_level_percent": {"Ba 5d": 57, "Ti 3d": 30, "P 3p": 6, "the rest": 6}, "states_at_the_fermi_level_per_eV_per_atom_of_its_element": {"Ba 5d": 0.65, "Ti 3d": 1.05, "P 3p": 0.073}}, "structure": {"cell": {"a": 19.279, "b": 6.841, "c": 12.993}, "sites": [["Ba", "8f", 0, 0.1517, 0.1619], ["Ba", "16g", 0.1773, 0.1786, 0.8671], ["Ti", "8d", 0.4173, 0, 0], ["P", "8f", 0, 0.2078, 0.4102], ["P", "16g", 0.1544, 0.183, 0.6179]], "relaxed_in": "r²SCAN+rVV10", "starting_structure": "a calculated one from the Alexandria database"}, "ground_state": {"method": "r²SCAN+rVV10", "program": "our DFT code", "energy_above_hull_meV_per_atom": 34, "magnetic_order": "ferromagnetic", "kind_of_order_is_decided_in_this_method": false}, "notes_on_the_results": {"notes": ["Part of Ti 3d lies far down, among the s bands, which pull its lower mark down to −6.0 eV, so that isn't given as a value.", "Within 1.5 eV of the Fermi level the density of states, per eV and atom and averaged over about 0.1 eV, is highest (1.23) at +0.60 eV. Unaveraged, it is under 0.002, as in a gap or a very light band, from about −1.33 to −0.93 eV.", "The remaining notes are on the crystal's structure and ground state.", "The magnetic order is undecided, since the lowest states are too close to rank with confidence. DFT often gives a metal weak moments that the real one lacks, so this one's may not be real.", "The ground state's Fermi level lies about 0.3 eV above a gap of about 0.4 eV, with 2 electrons between them for every 28 atoms."]}, "run_times": {"this_property": ["Our DFT code, r²SCAN+rVV10 single point with density of states, 2 runs (28 atoms, 108 k-points, 500-point k-mesh for the density of states, spin-polarised): 5.0 to 5.9 min each on 16 vCPUs (AMD EPYC).", "Of these, the runs added for the analysis of the shells (methods run: r²SCAN+rVV10) used 95 vCPU-minutes.", "Of these, the runs added for the analysis of the Fermi level (methods run: r²SCAN+rVV10) used 81 vCPU-minutes.", "A calculation may also rest on runs that weren't added for it."]}}